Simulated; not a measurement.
{"formula": "ScCo4Al3", "space_group": "P4/mmm", "property": "orbital make-up of the electronic states", "method": {"name": "r²SCAN, with Löwdin's projections of the states", "program": "our DFT code", "known_error": "In our tests on 61 crystals, our DFT code and VASP agreed within 0.05 eV on a centre and 1 point on a share nine times in ten, but another choice of orbitals often changes a share by 10 to 60% of itself, and typically moves a centre by 0.1 eV, or by 0.3 for an early metal's d and 0.7 for a metal's p."}, "notes": ["Our DFT code projects the states on free atoms' orbitals, made orthogonal by Löwdin's method, and our own script averages over energy, so counts and shares are approximate.", "A shell's centre is the mean energy of the middle 80% of its filled states, over all its element's atoms, and its marks are the means around their 10% and 90% points. Its count includes its share of the bonds, so a formally empty shell has one too.", "Energies are from the Fermi level, and states are counted down to −12 eV, or −17 for Sc 3d and Al 3p. A shell may have gaps between its marks, so its centre is a mean and needn't be a level. Weight in a distant band can pull a mark far out, and the centre too.", "Densities of states are of both spins, and are converged to about 5%, except beside narrow peaks and in dips. Those at the Fermi level are averaged over about 0.1 eV, so beside a steep edge they take in its tail.", "The rest of the states lies in shells that aren't named, such as most elements' outer s, or in no orbital, as between the atoms. Most metals' empty p shells aren't projected on, so their neighbours' counts and shares take in part of that weight.", "The d shell of Sc is wide enough to take in part of the neighbours' states, so its weight in the filled states and at the Fermi level can be too high.", "The remaining notes are on the crystal's structure and ground state.", "r²SCAN puts the magnetic metals Cr, Fe and Co too low in energy beside many of their compounds, so one that has been made can seem unstable, most of all where that element is among its competing phases.", "r²SCAN can give a metal moments that are too large, or that the real one lacks, and can choose the wrong order."], "caution": "The crystal's structure or ground state is in some doubt; see the notes after the results.", "structure": {"cell": {"a": 4.126, "c": 5.802}, "sites": [["Sc", "1a", 0, 0, 0], ["Co", "4i", 0, 0.5, 0.2636], ["Al", "1b", 0, 0, 0.5], ["Al", "1c", 0.5, 0.5, 0], ["Al", "1d", 0.5, 0.5, 0.5]], "relaxed_in": "r²SCAN", "starting_structure": "a calculated one from the Alexandria database"}, "values": {"filled_shells": {"Sc 3d": {"electrons_per_atom": 2.1, "centre_eV": -2.46, "lower_mark_eV": -5.3, "upper_mark_eV": -0.9}, "Co 3d": {"electrons_per_atom": 8.0, "centre_eV": -1.91, "lower_mark_eV": -3.6, "upper_mark_eV": -0.9}, "Al 3p": {"electrons_per_atom": 2.4, "centre_eV": -3.79, "lower_mark_eV": -7.4, "upper_mark_eV": -1.2}}, "states_at_the_fermi_level_per_eV_per_atom": 0.18, "mean_states_per_eV_per_atom_in_ranges_from_the_fermi_level": {"−1.5 to 0 eV": 1.16, "−0.3 to 0 eV": 0.21, "0 to 0.3 eV": 0.21, "0 to 1.5 eV": 0.49}, "shares_at_the_fermi_level_percent": {"Co 3d": 55, "Al 3p": 19, "Sc 3d": 13, "the rest": 13}, "states_at_the_fermi_level_per_eV_per_atom_of_its_element": {"Sc 3d": 0.18, "Co 3d": 0.2, "Al 3p": 0.091}}, "ground_state": {"method": "r²SCAN", "program": "our DFT code", "energy_above_hull_meV_per_atom": 16, "magnetic_order": "antiferromagnetic"}, "notes_on_the_results": {"notes": ["Within 1.5 eV of the Fermi level the density of states, per eV and atom and averaged over about 0.1 eV, is highest (2.30) at −1.20 eV. It stays above half of that from −2.58 to −0.83 eV, which reaches beyond those 1.5 eV. Within 1.5 eV of the Fermi level it is lowest (0.18) at the Fermi level.", "The remaining notes are on the crystal's structure and ground state.", "In its magnetic order, a distortion strains the crystal by up to 1.3%, which is averaged out in the structure that is given."]}, "run_times": {"this_property": ["Our DFT code, r²SCAN single point with density of states (16 atoms, 7×7×7 k-mesh, 13×13×13 k-mesh for the density of states, spin-polarised): 1.7 min on 16 vCPUs (AMD EPYC)."]}}